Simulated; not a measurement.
{"material": "amorphous SiO₂/largely crystalline HfO₂ with an oxide layer of 75% Zr and 25% Pr", "family": "dipole layers between amorphous silica and largely crystalline hafnia", "design": {"dopant": "Pr", "codopant": "Zr", "share": 75}, "added_cations_1e14_per_cm2": {"Pr": 1.81, "Zr": 5.44}, "method": "Learned potentials made this structure. NEP89 quenched the two films, and PET-MAD relaxed them, and then, with every mass set to 25 u, melted the middle of the stack at 5000 K, held it at 3200 K for 4.5 ps, cooled it to 1400 K in 9 ps and then to 100 K, and relaxed it. r²SCAN in our DFT code at 500 eV (PAW, Γ point, dipole correction) then relaxed it for up to 12 steps, towards 0.12 eV/Å. Atoms tagged 0 stayed where the potentials put them, and those tagged 2 moved as one body. The undoped stacks' and crystalline oxides' values were calculated beforehand in our DFT code, with the same PAW files. A threshold shift is the vacuum step of a blank, which is the same stack with a layer of HfO₂, less this stack's. The learned potential is poor for open 4f shells, so it melted La in place of Pr, and only the DFT relaxation tells the two apart. There Pr is trivalent, with its 4f electrons held in the core, so their levels are left out of the gap.", "check_against_measurements": "This method missed its check: for six elements, differences between mean shifts were 0.32 V off, where 0.25 was allowed and predicting no change gives 0.44. That supports a large change's direction, and not its size. The other quantities are unchecked. No measured shift was compared for Pr. No measured shift was compared for Zr.", "limits": "There is no silicon channel, gate metal or fixed charge, and the layer was put at the interface by hand. The potentials have no explicit long-range electrostatics. PET-MAD's energies favour large dipoles more than r²SCAN's do, so it probably exaggerates differences between layers. The slab's free faces can set its gap. The melt's height is fixed by an assumed volume for each oxide, which the added thickness mostly repeats.", "note": "This is one small glass. Its step scatters from glass to glass by 0.6 to 1.2 V, depending on the layer, so only the mean of many is a prediction. A state's shares are as our DFT code divides it among the atoms, and another division would give other shares.", "caution": "Some of these results are doubtful; see the notes after them.", "zero_of_the_shifts": "The blank only adds HfO₂ to HfO₂, which should shift nothing, yet its vacuum step lies 0.26 ± 0.05 V from that of the stack with no layer, for an unknown cause. So the zero of these shifts is unsure by about that much, and those from the blank were mostly more negative than the measured ones.", "threshold_shift_of_all_cells_V": {"mean": -0.261, "standard_error": 0.068, "cells": 128, "mean_from_the_stack_with_no_layer": 0.004}, "r2SCAN": {"vacuum_step_hafnia_less_silica_eV": -0.444, "slab_gap_eV": 3.623, "highest_filled_state_shares": {"O": 0.95, "Si": 0.0, "Hf": 0.05, "Zr": 0.0, "Pr": 0.0}, "lowest_empty_state_shares": {"O": 0.35, "Si": 0.0, "Hf": 0.08, "Zr": 0.55, "Pr": 0.01}, "threshold_shift_V": -1.347, "largest_force_left_eV_per_angstrom": 0.316, "dopants": {"Pr": {"effective_coordination_number": 4.5, "oxygen_bond_angstrom": 2.372, "share_of_its_oxygens_on_Si": 0.11, "share_of_its_oxygens_on_Hf": 0.78}, "Zr": {"effective_coordination_number": 5.28, "oxygen_bond_angstrom": 2.088, "share_of_its_oxygens_on_Si": 0.17, "share_of_its_oxygens_on_Hf": 0.71}}, "Si_O_Si_bridges": 45, "oxygens_on_one_Si": 6, "O_O_bonds": 0}, "structure_from_the_learned_potentials": {"cell_angstrom": [10.5, 10.5, 29.0], "elements": "O O Si O Si O Si O O O O Si O Si O O Si O O O O O O Si O O O O Si O O O Si Si Si O O Si O O Si O Si O O Si Si O O Si O Si Si O Si Si O O O O O O O O O O O Si O O Si Si Hf O O Hf O Hf Hf O O O O O O Hf O Hf O O O O O Hf Hf O Hf Hf O O Hf Hf O O Hf Hf Hf O O Hf O Hf O O O O O O Hf Hf O O O Hf O Hf O O O O O O O O O O O O Hf O O O Hf Hf O Zr O Zr O O O Pr O Zr O Zr O Zr O O O O O Pr O O Zr", "tags": "11100011000100101010111111001111011110100100110001010000101110011011010122222211221222221121222212211121121121211122221212121121112111112112112111111111111111111111111", "positions_angstrom": [[7.035, 4.151, 12.705], [2.974, 5.509, 9.805], [1.594, 5.972, 10.502], [10.055, 2.446, 8.875], [4.059, 4.326, 5.925], [10.076, 6.903, 7.717], [3.295, 5.639, 13.065], [7.998, 1.505, 12.537], [9.13, 8.247, 5.838], [6.52, 6.773, 7.68], [8.006, 0.011, 5.77], [4.814, 9.233, 10.523], [5.602, 4.932, 5.859], [1.937, 6.441, 5.617], [1.212, 7.342, 9.696], [5.473, 0.71, 6.507], [6.295, 5.371, 11.893], [7.048, 4.171, 7.912], [6.907, 6.867, 12.166], [9.766, 10.467, 7.623], [8.826, 0.502, 10.106], [5.531, 8.006, 9.764], [3.663, 9.693, 9.467], [3.034, 0.681, 9.326], [4.749, 3.737, 9.333], [9.449, 7.196, 12.031], [3.003, 5.303, 5.079], [2.064, 6.485, 7.242], [8.688, 0.274, 11.696], [3.92, 1.6, 10.343], [2.059, 3.185, 9.142], [6.422, 9.014, 14.542], [3.913, 1.186, 6.351], [8.077, 7.796, 11.428], [6.34, 3.862, 9.356], [4.354, 8.858, 12.018], [2.025, 6.111, 12.074], [9.46, 9.825, 6.133], [6.616, 2.449, 10.126], [7.665, 1.368, 7.965], [1.809, 9.397, 5.874], [8.034, 7.777, 9.79], [6.841, 5.403, 6.856], [6.835, 9.361, 7.883], [7.978, 9.338, 11.966], [0.601, 3.245, 9.864], [6.793, 7.977, 8.739], [0.389, 10.054, 5.349], [3.007, 0.001, 5.642], [5.452, 1.542, 10.857], [3.948, 2.685, 5.633], [3.295, 4.214, 8.929], [1.074, 7.456, 8.078], [0.328, 6.162, 5.312], [9.141, 1.09, 8.639], [9.542, 6.713, 6.19], [5.455, 2.022, 12.42], [3.537, 4.511, 7.406], [5.872, 10.493, 10.652], [6.71, 2.52, 14.707], [0.423, 4.841, 10.208], [3.166, 1.264, 7.797], [1.465, 8.93, 7.437], [0.638, 2.518, 11.327], [4.706, 5.36, 12.257], [2.218, 7.992, 5.112], [10.258, 0.166, 12.149], [6.85, 2.562, 13.1], [8.254, 5.712, 6.077], [1.546, 0.543, 10.0], [6.946, 0.243, 7.013], [1.068, 0.942, 11.52], [9.897, 8.818, 23.484], [2.893, 2.321, 21.915], [8.142, 4.725, 23.91], [8.145, 0.911, 22.395], [9.891, 2.323, 21.912], [4.644, 0.911, 22.398], [1.078, 3.598, 14.733], [8.132, 1.19, 20.306], [2.893, 7.569, 21.898], [1.145, 9.963, 23.916], [6.116, 9.138, 18.425], [8.148, 9.967, 23.916], [9.895, 5.042, 22.096], [6.395, 8.82, 23.488], [6.393, 10.296, 22.106], [1.146, 6.157, 22.378], [4.67, 3.755, 20.167], [0.002, 5.161, 14.079], [4.641, 9.967, 23.921], [1.165, 1.18, 20.222], [9.9, 7.569, 21.896], [2.895, 3.574, 23.496], [6.394, 3.578, 23.492], [8.142, 2.281, 23.868], [1.378, 5.296, 18.186], [9.893, 3.576, 23.494], [9.896, 10.296, 22.1], [2.876, 4.32, 13.925], [2.967, 7.986, 16.656], [8.068, 4.95, 18.496], [4.646, 2.279, 23.872], [3.198, 3.983, 18.164], [6.597, 7.642, 19.781], [1.145, 0.91, 22.394], [9.792, 2.488, 19.712], [1.022, 6.344, 20.129], [1.144, 7.521, 23.854], [9.87, 7.426, 19.762], [1.145, 4.719, 23.912], [1.307, 0.084, 18.475], [1.013, 3.647, 19.486], [3.177, 6.398, 17.893], [6.395, 5.043, 22.09], [8.147, 7.527, 23.849], [6.39, 2.322, 21.911], [2.896, 5.04, 22.098], [4.733, 5.235, 18.704], [8.145, 6.16, 22.376], [1.074, 7.206, 16.537], [4.646, 4.724, 23.912], [8.101, 6.298, 20.19], [2.894, 8.818, 23.486], [2.893, 1.392, 18.222], [8.068, 10.229, 18.771], [1.14, 2.276, 23.869], [4.92, 6.515, 20.21], [2.959, 9.42, 14.991], [8.171, 10.046, 16.566], [6.397, 7.572, 21.898], [3.584, 6.853, 14.091], [8.104, 3.725, 20.093], [9.053, 3.312, 17.815], [10.384, 1.9, 14.677], [0.364, 8.839, 18.733], [4.648, 7.526, 23.849], [6.635, 1.184, 18.322], [6.375, 2.552, 19.833], [2.894, 10.294, 22.102], [8.53, 8.158, 18.009], [4.666, 1.175, 20.127], [4.645, 6.158, 22.377], [2.883, 2.691, 19.78], [0.158, 8.833, 14.513], [4.556, 8.64, 14.008], [6.663, 5.108, 10.334], [1.325, 0.246, 14.528], [2.116, 0.661, 12.689], [8.15, 8.941, 20.297], [3.046, 9.337, 18.104], [4.318, 2.722, 15.781], [9.852, 5.902, 18.262], [6.908, 8.311, 16.331], [6.496, 6.396, 18.055], [4.681, 0.189, 18.221], [0.752, 10.291, 16.543], [10.071, 8.56, 16.619], [4.886, 0.734, 16.394], [9.808, 0.881, 18.406], [4.896, 7.852, 16.148], [6.233, 3.875, 18.12], [2.402, 1.901, 15.148], [8.535, 1.814, 16.101], [1.081, 4.225, 16.524], [8.613, 7.356, 15.45], [9.944, 7.009, 13.924]]}, "structure_after_r2SCAN": {"cell_angstrom": [10.5, 10.5, 29.0], "elements": "O O Si O Si O Si O O O O Si O Si O O Si O O O O O O Si O O O O Si O O O Si Si Si O O Si O O Si O Si O O Si Si O O Si O Si Si O Si Si O O O O O O O O O O O Si O O Si Si Hf O O Hf O Hf Hf O O O O O O Hf O Hf O O O O O Hf Hf O Hf Hf O O Hf Hf O O Hf Hf Hf O O Hf O Hf O O O O O O Hf Hf O O O Hf O Hf O O O O O O O O O O O O Hf O O O Hf Hf O Zr O Zr O O O Pr O Zr O Zr O Zr O O O O O Pr O O Zr", "tags": "11100011000100101010111111001111011110100100110001010000101110011011010122222211221222221121222212211121121121211122221212121121112111112112112111111111111111111111111", "positions_angstrom": [[7.089, 4.142, 12.636], [2.956, 5.544, 9.798], [1.581, 5.98, 10.501], [10.055, 2.446, 8.875], [4.059, 4.326, 5.925], [10.076, 6.903, 7.717], [3.436, 5.599, 12.973], [8.133, 1.477, 12.496], [9.13, 8.247, 5.838], [6.52, 6.773, 7.68], [8.006, 0.011, 5.77], [4.858, 9.219, 10.494], [5.602, 4.932, 5.859], [1.937, 6.441, 5.617], [1.184, 7.344, 9.698], [5.473, 0.71, 6.507], [6.387, 5.374, 11.824], [7.048, 4.171, 7.912], [6.956, 6.886, 12.175], [9.766, 10.467, 7.623], [8.802, 0.477, 10.07], [5.52, 7.977, 9.718], [3.668, 9.68, 9.485], [3.059, 0.67, 9.309], [4.772, 3.84, 9.392], [9.535, 7.056, 11.901], [3.003, 5.303, 5.079], [2.064, 6.485, 7.242], [8.757, 0.214, 11.649], [3.958, 1.609, 10.304], [2.077, 3.207, 9.145], [7.067, 8.944, 14.43], [3.913, 1.186, 6.351], [8.175, 7.748, 11.396], [6.366, 3.883, 9.356], [4.532, 8.77, 11.987], [2.047, 6.178, 12.088], [9.46, 9.825, 6.133], [6.628, 2.461, 10.096], [7.665, 1.368, 7.965], [1.809, 9.397, 5.874], [8.046, 7.756, 9.765], [6.841, 5.403, 6.856], [6.835, 9.361, 7.883], [8.049, 9.283, 11.915], [0.627, 3.209, 9.883], [6.793, 7.977, 8.739], [0.389, 10.054, 5.349], [3.007, 0.001, 5.642], [5.487, 1.529, 10.829], [3.948, 2.685, 5.633], [3.307, 4.243, 8.94], [1.074, 7.456, 8.078], [0.328, 6.162, 5.312], [9.141, 1.09, 8.639], [9.542, 6.713, 6.19], [5.574, 1.974, 12.397], [3.537, 4.511, 7.406], [5.91, 10.487, 10.587], [6.971, 2.518, 14.636], [0.445, 4.803, 10.278], [3.166, 1.264, 7.797], [1.465, 8.93, 7.437], [0.701, 2.421, 11.317], [4.792, 5.445, 12.061], [2.218, 7.992, 5.112], [10.325, 0.027, 12.008], [6.975, 2.545, 13.035], [8.254, 5.712, 6.077], [1.525, 0.544, 9.84], [6.946, 0.243, 7.013], [1.109, 0.821, 11.405], [10.741, 8.518, 23.128], [3.738, 2.021, 21.559], [8.986, 4.425, 23.554], [8.99, 0.61, 22.039], [10.736, 2.023, 21.556], [5.488, 0.61, 22.042], [1.489, 3.239, 14.51], [8.978, 0.888, 19.962], [3.738, 7.268, 21.542], [1.989, 9.662, 23.56], [6.92, 8.798, 18.057], [8.992, 9.667, 23.56], [10.74, 4.741, 21.74], [7.24, 8.519, 23.132], [7.238, 9.995, 21.75], [1.991, 5.856, 22.022], [5.493, 3.442, 19.828], [0.302, 4.764, 13.936], [5.486, 9.666, 23.565], [2.045, 0.867, 19.879], [10.744, 7.269, 21.54], [3.74, 3.274, 23.14], [7.239, 3.277, 23.136], [8.987, 1.981, 23.511], [2.193, 5.027, 17.862], [10.738, 3.275, 23.138], [10.741, 9.995, 21.744], [3.068, 4.154, 13.545], [3.692, 7.591, 16.287], [8.878, 4.617, 18.094], [5.491, 1.979, 23.516], [4.018, 3.676, 17.843], [7.444, 7.33, 19.436], [1.99, 0.61, 22.038], [10.62, 2.196, 19.349], [1.874, 6.051, 19.766], [1.989, 7.22, 23.498], [10.677, 7.075, 19.441], [1.99, 4.419, 23.556], [2.123, -0.266, 18.157], [1.836, 3.338, 19.151], [4.03, 6.072, 17.55], [7.239, 4.742, 21.734], [8.992, 7.226, 23.493], [7.235, 2.021, 21.555], [3.741, 4.739, 21.742], [5.572, 4.939, 18.386], [8.99, 5.859, 22.02], [1.826, 6.819, 16.414], [5.491, 4.423, 23.556], [8.906, 5.966, 19.836], [3.739, 8.517, 23.13], [3.693, 1.114, 17.825], [8.968, 9.918, 18.456], [1.985, 1.976, 23.513], [5.761, 6.215, 19.867], [3.768, 9.253, 14.783], [9.028, 9.697, 16.296], [7.241, 7.272, 21.541], [3.805, 6.701, 14.092], [8.946, 3.414, 19.708], [9.77, 2.977, 17.366], [10.883, 1.492, 14.571], [1.07, 8.576, 18.476], [5.493, 7.226, 23.493], [7.517, 0.838, 17.985], [7.208, 2.234, 19.48], [3.739, 9.994, 21.746], [9.292, 7.767, 17.713], [5.491, 0.862, 19.751], [5.49, 5.858, 22.021], [3.694, 2.372, 19.453], [0.908, 8.379, 14.248], [5.273, 8.377, 13.819], [6.813, 5.126, 10.287], [1.99, -0.065, 14.326], [2.282, 0.398, 12.381], [8.965, 8.626, 19.976], [3.84, 9.004, 17.739], [4.686, 2.472, 15.802], [10.66, 5.535, 17.958], [7.642, 7.962, 16.082], [7.29, 6.072, 17.677], [5.48, -0.165, 17.892], [1.535, 9.857, 16.268], [10.806, 8.189, 16.31], [5.707, 0.519, 16.149], [10.667, 0.596, 18.089], [5.653, 7.393, 15.75], [7.026, 3.53, 17.788], [2.955, 1.63, 14.74], [8.834, 1.494, 15.816], [1.931, 3.87, 16.238], [9.285, 7.044, 15.149], [10.536, 6.661, 13.58]]}, "notes_on_the_results": {"known_limit": "Where our DFT code holds a lanthanide's 4f shell in the core, it uses pslibrary's PAW files with an added f projector. That projector was set by agreement with VASP, so a repeat in VASP isn't wholly independent. "}, "run_times": ["melt and quench of 2 cells with the learned potential PET-MAD, 64 runs (167 atoms): 2,138 to 7,939 s each on 4 vCPUs (AMD EPYC, Intel Xeon).", "r²SCAN relaxation in our DFT code, 128 runs (167 atoms): 136 to 1,283 s each on 16 vCPUs (AMD EPYC, Intel Xeon).", "HSE06 single point in our DFT code, 4 runs (167 atoms): 531 to 1,352 s each on 16 vCPUs (AMD EPYC, Intel Xeon)."]}